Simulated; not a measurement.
{"formula": "YScB4", "space_group": "Immm", "property": "plasma frequency and Fermi velocity", "method": {"name": "r²SCAN", "program": "The DFT code and BoltzTraP2 26.3.1", "known_error": "In our tests on 28 metals, its plasma frequencies missed the measured ones by 13% in the median and were mostly too high, most of all in the magnets Fe and FeSn, at 1.7 and 2.6 times the measured."}, "notes": ["BoltzTraP2 interpolated the bands from 450 irreducible k-points. The sums over the Fermi surface are at 300 K, without spin–orbit coupling. The plasma frequency is Drude's, unscreened. All electrons are taken to have one mean free path λ, which isn't calculated. Correlations that make electrons heavier are left out."], "structure": {"cell": {"a": 3.223, "b": 5.582, "c": 7.435}, "sites": [["Y", "2a", 0, 0, 0], ["Sc", "2c", 0.5, 0.5, 0], ["B", "8l", 0, 0.3337, 0.2482]], "relaxed_in": "r²SCAN", "starting_structure": "a calculated one from the Alexandria database"}, "values": {"plasma_frequency_eV": 5.11, "rms_fermi_velocity_1e5_m_per_s": 6.2, "resistivity_times_mean_free_path_1e-16_ohm_m2": 11.9, "lowest_plasma_frequency_eV": 4.8, "highest_plasma_frequency_eV": 5.29, "resistivity_times_mean_free_path_along_best_axis_1e-16_ohm_m2": 11.0, "resistivity_times_mean_free_path_along_worst_axis_1e-16_ohm_m2": 14.2}, "ground_state": {"method": "r²SCAN", "program": "dft", "energy_above_hull_meV_per_atom": 42, "magnetic_order": "none"}, "notes_on_the_results": {"notes": ["The plasma frequency is 5.29 eV along b, 5.22 along a and 4.80 along c, with a root mean square of 5.11. On their own k-mesh, these sums have 0.29 states per eV and atom at the Fermi level.", "The resistivity times λ is 11.0 × 10⁻¹⁶ Ω m² along a, 11.1 along b and 14.2 along c, with a harmonic mean of 11.9.", "The remaining notes are on the crystal's structure and ground state.", "Another structure of this formula, one from OQMD in space group P6/mmm, lies 28 meV per atom below the crystal."]}, "run_times": {"this_property": ["r²SCAN single point with band energies, 3 runs (6 atoms, 720 k-points): from 8 s (bands at 450 k-points) to 16 s (bands at 320 k-points) on 4 vCPUs (Intel Xeon), summing to 39 s.", "BoltzTraP2, band interpolation and Boltzmann transport, 2 runs (6 atoms, 4 bands): 9 s (200 irreducible k-points) and 9 s (450 irreducible k-points) on 4 vCPUs (AMD EPYC).", "Together these used 3.8 vCPU-minutes."]}}